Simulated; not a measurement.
{"step": "Al(CH3)2* + MoOF4* → Al(CH3)2F* + MoOF3*", "face": "Mo(110)", "about": "Part of a network of reactions for the thermal atomic layer deposition of Mo on itself. The slab was cut from the crystal at rev-vdW-DF2's lattice (a = 3.149 Å), and is 6.7 Å thick, with its lowest 50% of atoms held. In rev-vdW-DF2's tests of this slab with Cl, CO and an adatom, a finer k-mesh than the energies' moved an energy of adsorption by up to 0.03 eV (1.5%), a wider cell (where the site was the same) by 0.02 eV (0.8%), and more held layers by 0.02 eV (0.9%), where the percentages are of those energies' mean size. ", "method": "Plane-wave PAW DFT in our DFT code. rev-vdW-DF2 made the structures and vibrations, from starts that learned potentials proposed, and r²SCAN+rVV10, optB88-vdW and RPBE are single points on those structures. optB88-vdW is close kin to rev-vdW-DF2, so their agreement shows little, and RPBE has no dispersion, so it binds large fragments too weakly. A star marks what is adsorbed. Each fragment is alone in its cell on a clean face, where a film that grows is crowded and rough. Energies are electronic, with no zero-point energy unless they say so. The slab is Mo64, with its lowest 32 atoms held, in a cell of 1.12 nm² by 25 Å, with a dipole correction. Its k-mesh is 2×2 shifted for structures and 3×3 for energies, which are extrapolated from a Gaussian smearing of 0.2 eV. Each energy had a search for lower electronic states. rev-vdW-DF2's also tested for a magnet, and the other methods have spin only where it found one. Wavenumbers are with the slab held still, so by the reduced mass the stretch of a bond to one of its atoms is too low, by up to about half where that atom is much the lighter. Reactants and products are each at their lowest found, and apart, from runs that aren't among those timed here. For a metal complex that any cycle doses, a whole silane, H2, O2, O3 and N2O, that is only among the forms in which it lands from the gas. Atoms count as bonded within 1.22 times the sum of their covalent radii plus 0.1 Å, and hollows of different stacking aren't told apart.", "search": "The learned potential PET-MAD began 18 scans and 40 guesses with the bonds half made, and refined the lowest, which it also tried at 24 other places. Another learned potential climbed from 32 copies of the lowest tops. DFT tried 1 of the lowest paths, and a lower one may exist. Moves between sites and conformers are taken to be faster than the step. One calculator jumped between all these structures, which is the likely cause of any warning on its trajectory's energy.", "known_errors": ["Against 15 barriers of small molecules on Ru, Rh, Ir and NiAl, derived from measurements (three are those of functionals that match molecular beams, one of them RPBE), the mean absolute error was 0.41 eV (46% of the mean size) in rev-vdW-DF2, 0.50 (55%) in r²SCAN+rVV10, 0.35 (39%) in optB88-vdW and 0.16 (18%) in RPBE. On average rev-vdW-DF2 put the 7 from the gas 0.56 eV (77%) too low, the 5 splittings on the surface 0.29 eV (31%) too low and the 3 recombinations 0.28 eV (22%) too high. In rev-vdW-DF2, 29 differences between them of over 0.2 eV (0.87 on average) were 58% off, and 86% had the right sign. So rev-vdW-DF2 missed our pass mark (0.2 eV and 25%, with differences under 50% off and 85% right in sign). RPBE met it. Trends between faces are barely tested. No measured case had a halogen, a precursor or a large ligand, or was on Mo or a silicide.", "In all 26 whole reactions that were checked against tabulated enthalpies (of metal halides, carbonyls and RuO₄), all four methods put the way from the gaseous precursor to the film too far uphill, by a mean 1.6 to 1.9 eV a molecule (47% to 57% of the mean size). Their spread doesn't show this error, and how it's shared among the steps is unknown.", "A random 162 steps were searched again on PET-MAD alone, about three times as hard and from another seed. In rev-vdW-DF2 its top was over 0.1 eV lower (about 14% of a typical barrier) in 24, and that much higher in 11. Only 10 of the lower ones were converged saddles that lead to the products, and those were at most 0.5 eV lower.", "As a test of the program alone, VASP made r²SCAN+rVV10 single points on the same structures for 1099 steps of smaller fragments without spin. Its barriers differed from our DFT code's by a mean 0.004 eV (0.6% of their mean size), and by at most 0.03."], "outcome": "On the lowest proposed path DFT couldn't converge this step's saddle, so the barrier is only an estimate, which may be too high or too low. The top is no stationary point: DFT relaxed it with its reacting coordinates held where PET-MAD's path was highest, and with springs on any other bond within the adsorbate that was about to part. ", "reaction_energy_eV": {"rev-vdW-DF2": -0.99, "r²SCAN+rVV10": -0.94, "optB88-vdW": -1.04, "RPBE": -1.22, "range": "0.28 eV, 27% of their mean size (0.10 eV without RPBE)", "signs": "agree"}, "in_rev-vdW-DF2": {"apart": {"Al(CH3)2*": "Al to 4 Mo; C to 1 Mo", "MoOF4*": "Mo to 4 Mo; F to 1 Mo (×3); O to 3 Mo", "Al(CH3)2F*": "Al to 3 Mo; C to 1 Mo; F to 1 Mo", "MoOF3*": "Mo to 4 Mo; F to 1 Mo (×2); O to 1 Mo"}, "at_the_top": {"bonds_to_the_slab_Å": {"Al1–Mo(s)": [2.64, 2.67, 2.94], "C2–Mo(s)": [2.4, 2.55], "H3–Mo(s)": [2.06], "Mo10–Mo(s)": [2.4, 2.72, 2.91], "F11–Mo(s)": [2.25], "F12–Mo(s)": [2.35, 2.37], "F14–Mo(s)": [2.09, 2.3], "O15–Mo(s)": [2.03, 2.15, 2.35]}, "own_bonds_Å": {"Al1–C2": 2.26, "C2–H3": 1.14, "Al1–C6": 1.96, "Mo10–F11": 2.03, "Mo10–F12": 2.14, "Mo10–F13": 1.89, "Mo10–O15": 1.98}, "bader_charge_e": -2.21, "bader_charges_e": {"Al1": 1.45, "C2": -0.64, "C6": -0.73, "Mo10": 1.53, "F11": -0.69, "F12": -0.72, "F13": -0.62, "F14": -0.72, "O15": -1.12}, "work_function_eV": {"clean": 4.84, "with_it": 4.86}, "d_band_centre_of_the_bonded_atoms_when_clean_eV": -0.21, "largest_move_of_a_slab_atom_Å": 0.21, "wavenumbers_cm-1": "18 64 78 84 97 102 109 112 132 142 154 160 169 188 197 213 228 234 247 253 270 354 369 389 404 457 574 577 625 626 637 658 774 1174 1251 1366 1392 1399 1420 2469 2757 2934 2940 3008 3017"}}, "doubts": ["Some of these results are doubtful; see the notes after them."], "notes_on_the_results": {"doubts": ["Al(CH3)2F* has a pose 0.16 eV lower in rev-vdW-DF2 that counts as broken, though its Al–C distance is only 2.73 Å, so its energy depends on where a bond is taken to end."]}, "run_times": ["a search for a fragment's poses with the learned potential PET-MAD (73 atoms): 312 s on 16 vCPUs (Intel Xeon).", "a search for a step's saddles with the learned potential PET-MAD (79 atoms): 1,315 s on 16 vCPUs (Intel Xeon).", "rev-vdW-DF2 search for a saddle and its ends in our DFT code, with the learned potential PET-MAD choosing the steps (79 atoms): 1,728 s on 16 vCPUs (Intel Xeon).", "rev-vdW-DF2 relaxation of a slab in our DFT code (64 atoms): 29 s on 16 vCPUs (AMD EPYC).", "rev-vdW-DF2 single point on a slab in our DFT code, with a search for lower electronic states, 3 runs (64 to 79 atoms): 20 to 394 s each on 16 vCPUs (AMD EPYC).", "r²SCAN+rVV10 single point on a slab in our DFT code, with a search for lower electronic states, 2 runs (64 to 79 atoms): 166 to 677 s each on 16 vCPUs (AMD EPYC, Intel Xeon).", "optB88-vdW single point on a slab in our DFT code, with a search for lower electronic states, 2 runs (64 to 79 atoms): 41 to 69 s each on 16 vCPUs (AMD EPYC).", "RPBE single point on a slab in our DFT code, with a search for lower electronic states, 2 runs (64 to 79 atoms): 45 to 56 s each on 16 vCPUs (AMD EPYC).", "searches for saddles and their ends with a learned potential, and not DFT (79 atoms): 29 s on one shared H100.", "rev-vdW-DF2 force constants of an adsorbate by finite differences in our DFT code, 3 runs (79 atoms): 617 to 1,065 s each on 16 vCPUs (AMD EPYC, Intel Xeon)."]}